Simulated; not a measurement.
{"fragment": "F", "formula": "F", "face": "θ-CuAl₂(001)", "about": "Part of a network of reactions for the thermal atomic layer deposition of CuAl2 on itself. The slab was cut from the crystal at rev-vdW-DF2's lattice (a = 6.044, c = 4.870 Å), and is 7.1 Å thick, with its lowest 55% of atoms held and Al outermost. In rev-vdW-DF2 it had the lowest surface energy of 29 endings of 9 low-index faces that aren't polar, each in its smallest cell, at chemical potentials midway between those of the film's equilibria with its two neighbouring solids. In rev-vdW-DF2's tests of this slab with Cl, CO and an adatom, a finer k-mesh than the energies' moved an energy of adsorption by up to 0.07 eV (5.8%), a wider cell (where the site was the same) by 0.02 eV (1.8%), and more held layers by 0.10 eV (8.0%), where the percentages are of those energies' mean size. The film is taken to be this form of the crystal, though it may grow in another, or be amorphous.", "method": "Plane-wave PAW DFT. rev-vdW-DF2 made the structures and vibrations, from starts that learned potentials proposed, and r²SCAN+rVV10, optB88-vdW and RPBE are single points on those structures. optB88-vdW is close kin to rev-vdW-DF2, so their agreement shows little, and RPBE has no dispersion, so it binds large fragments too weakly. A star marks what is adsorbed. Each fragment is alone in its cell on a clean face, where a film that grows is crowded and rough. Energies are electronic, with no zero-point energy unless they say so. The slab is Al64Cu24, with its lowest 48 atoms held, in a cell of 1.46 nm² by 22.5 Å, with a dipole correction. Its k-mesh is 3×3 for structures and 3×3 for energies, which are extrapolated from a Gaussian smearing of 0.2 eV. Each energy had a search for lower electronic states. rev-vdW-DF2's also tested for a magnet, and the other methods have spin only where it found one. Free molecules and solids were relaxed in rev-vdW-DF2 too, in cells and meshes of their own, and each method has one cutoff for them and the slab. Atoms count as bonded within 1.22 times the sum of their covalent radii plus 0.1 Å, and hollows of different stacking aren't told apart. Wavenumbers are with the slab held still, so by the reduced mass the stretch of a bond to one of its atoms is too low, by up to about half where that atom is much the lighter.", "search": "The learned potential PET-MAD relaxed 32 starts, which were made by docking it at random sites. Another learned potential relaxed 48 more starts. DFT relaxed 3 of the proposed structures.", "known_errors": ["Against 9 binding energies of H, O and small molecules on Ru, Rh and Ir, derived from measurements, the mean absolute error was 0.33 eV (29% of the mean size) in rev-vdW-DF2, 0.49 (43%) in r²SCAN+rVV10, 0.33 (29%) in optB88-vdW and 0.29 (25%) in RPBE. In rev-vdW-DF2, all of them were too strong. RPBE's error is mostly that of NH₃ and two alkanes, which it binds too weakly or not at all. In rev-vdW-DF2, 7 differences between them of over 0.2 eV (0.61 on average) were 25% off, and 100% had the right sign. So rev-vdW-DF2 missed our pass mark (0.2 eV and 25%, with differences under 50% off and 85% right in sign). Trends between faces are barely tested. No measured case had a halogen, a precursor or a large ligand, or was on Mo or a compound.", "A random 75 early fragments were searched again, about three times as hard and from another seed. In rev-vdW-DF2 that found a state over 0.1 eV lower (3% of a mean formation energy) in 6 of them, by at most 0.8 eV. The larger ones among them had had about 50 to 65 starts on PET-MAD, where later ones have 112."], "adsorption_energy_eV": {"reaction": "F(g) → F*", "unpaired_electrons_in_the_gas": 1, "rev-vdW-DF2": -5.63, "r²SCAN+rVV10": -5.46, "optB88-vdW": -5.67, "RPBE": -5.24, "range": "0.43 eV, 8% of their mean size (0.21 eV without RPBE)", "signs": "agree"}, "formation_energy_eV": {"reaction": "HF(g) → F* + 0.5 H2(g)", "rev-vdW-DF2": -1.74, "r²SCAN+rVV10": -1.78, "optB88-vdW": -1.88, "RPBE": -1.56, "range": "0.32 eV, 18% of their mean size (0.14 eV without RPBE)", "signs": "agree"}, "desorption": {"about": "Whole, by detailed balance with an ideal gas, assuming that every collision sticks with no barrier, on 15 sites a nm². It may react sooner. The adsorbate's atoms vibrate harmonically on a rigid slab, with imaginary modes and those under 50 cm⁻¹ raised to that, which understates the entropy of what is loosely bound.", "°C": [200, 300, 400], "rev-vdW-DF2_zero_point_change_on_adsorbing_eV": 0.05, "free_energy_of_adsorption_at_10_Pa_eV": {"rev-vdW-DF2": [-4.65, -4.45, -4.24], "r²SCAN+rVV10": [-4.47, -4.27, -4.07], "optB88-vdW": [-4.68, -4.48, -4.28], "RPBE": [-4.25, -4.05, -3.85]}, "log10_rate_constant_per_s": {"rev-vdW-DF2": [-45.2, -34.9, -27.6], "r²SCAN+rVV10": [-43.3, -33.3, -26.2], "optB88-vdW": [-45.6, -35.2, -27.9], "RPBE": [-41.0, -31.4, -24.6], "range": [4.6, 3.8, 3.3], "range_without_RPBE": [2.3, 1.9, 1.7]}}, "in_rev-vdW-DF2": {"bonded": "F to 1 Al", "bonds_to_the_slab_Å": {"F1–Al(s)": [1.7]}, "bader_charge_e": -0.91, "work_function_eV": {"clean": 4.06, "with_it": 4.38}, "largest_move_of_a_slab_atom_Å": 0.42, "wavenumbers_cm-1": "90 98 554", "poses_and_their_eV_above_it_on_the_structures_mesh": [["F to 1 Al", 0.0], ["F to 2 Al", 0.03]], "structure_Å": "F1 0.00 0.00 2.02; Al(s) 0.30 0.29 0.38"}, "run_times": ["a search for a fragment's poses with the learned potential PET-MAD (89 atoms): 46 s on 16 vCPUs (AMD EPYC).", "relaxations with a learned potential, and not DFT (89 atoms): 6 s on one shared H100.", "rev-vdW-DF2 relaxation of a slab, 4 runs (88 to 89 atoms): 41 to 139 s each on 16 vCPUs (AMD EPYC).", "rev-vdW-DF2 single point on a slab, with a search for lower electronic states, 4 runs (88 to 89 atoms): 23 to 283 s each on 16 vCPUs (AMD EPYC).", "r²SCAN+rVV10 single point on a slab, with a search for lower electronic states, 2 runs (88 to 89 atoms): 96 to 126 s each on 16 vCPUs (AMD EPYC).", "optB88-vdW single point on a slab, with a search for lower electronic states, 2 runs (88 to 89 atoms): 29 to 35 s each on 16 vCPUs (AMD EPYC).", "RPBE single point on a slab, with a search for lower electronic states, 2 runs (88 to 89 atoms): 28 to 29 s each on 16 vCPUs (AMD EPYC).", "rev-vdW-DF2 force constants of an adsorbate by finite differences in the DFT code (89 atoms): 163 s on 16 vCPUs (AMD EPYC)."]}